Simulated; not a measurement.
{"formula": "Ta3Mo4", "space_group": "R-3m", "property": "relaxed structure and formation energy", "method": {"name": "r²SCAN", "program": "dft", "known_error": "On alloys and other crystals with few anions or none in our tests, it missed measured formation enthalpies by 0.05 eV per atom and volumes by 1.5% on average. Its competing phases and elements may have used one too. Put on one zero, their energies agreed within 0.13 meV per atom in nine of ten, but about one magnetic run in fifty ended in another state."}, "notes": ["A learned potential took the relaxation's first steps, and DFT finished it. No distortion of lower symmetry was looked for, except any that an order of spins or orbitals brings, so the crystal may be unstable against one.", "The values with spin–orbit coupling rest on a further run, with no atom moved. All the others leave it out.", "The hull is built from a list of measured and predicted phases of these elements, in the same method. Most of those were relaxed by a learned potential and then loosely by DFT, which in a few left the potential's cell as it was.", "In our tests the cohesive energies of 22 transition metals missed by 0.4 eV per atom on average, and a compound carries its elements' errors in proportion.", "The states at the Fermi level are averaged over about 0.1 eV.", "A label such as Ta1 counts that element's sites, in the structure's order.", "The formation energy is relative to bcc Ta and bcc Mo."], "values": {"formation_energy_eV_per_atom": -0.202, "energy_above_hull_meV_per_atom": 0, "cohesive_energy_eV_per_atom": 6.83, "band_gap_eV": 0.0, "states_at_fermi_level_per_eV_per_atom": 0.44, "unenhanced_sommerfeld_coefficient_mJ_per_K2_per_mol_of_atoms": 1.03, "density_g_per_cm3": 13.32, "volume_Å3_per_atom": 16.5, "magnetic_order": "none", "formation_energy_with_spin_orbit_eV_per_atom": -0.207, "band_gap_with_spin_orbit_eV": 0.0, "states_at_fermi_level_with_spin_orbit_per_eV_per_atom": 0.45, "dimensions_of_bonding": 3, "is_polar": false, "nearest_neighbours_Å": {"Mo–Mo": 2.71, "Ta–Mo": 2.74}, "neighbours": {"Ta1": "8 Mo (6 at 2.78 and 2 at 2.88 Å) and 6 Ta at 3.18 Å", "Ta2": "10 Mo (3 at 2.74, 4 at 2.81 and 3 at 3.19 Å) and 4 Ta (1 at 2.90 and 3 at 3.18 Å)", "Mo1": "7 Mo (1 at 2.71, 3 at 2.72 and 3 at 3.23 Å) and 7 Ta (3 at 2.81, 1 at 2.88 and 3 at 3.19 Å)", "Mo2": "7 Mo (1 at 2.71, 3 at 3.23 and 3 at 3.25 Å) and 7 Ta (3 at 2.74, 3 at 2.78 and 1 at 2.81 Å)"}, "lowest_mixture_of_other_formulas": [{"formula": "Ta2Mo3", "space_group": "I4/mmm", "share_of_atoms": 0.714, "formation_energy_eV_per_atom": -0.199, "structure_is_from": "Alexandria"}, {"formula": "TaMo", "space_group": "Pm-3m", "share_of_atoms": 0.286, "formation_energy_eV_per_atom": -0.199, "structure_is_from": "OQMD"}], "energy_above_that_mixture_meV_per_atom": -3}, "structure": {"cell": {"a": 4.508, "c": 19.692}, "sites": [["Ta", "3a", 0, 0, 0], ["Ta", "6c", 0, 0, 0.4264], ["Mo", "6c", 0, 0, 0.1463], ["Mo", "6c", 0, 0, 0.2839]], "relaxed_in": "r²SCAN", "before_relaxation": {"source": "a calculated one from the Alexandria database", "space_group": "R-3m", "cell": {"a": 4.535, "c": 19.726}, "sites": [["Ta", "3a", 0, 0, 0], ["Ta", "6c", 0, 0, 0.4264], ["Mo", "6c", 0, 0, 0.1462], ["Mo", "6c", 0, 0, 0.284]]}}, "notes_on_the_results": {"notes": ["Another structure of this formula, one from Alexandria in space group I4/mmm, lies 3 meV per atom above the crystal, which counts as a tie, and has nearly the same volume.", "No lower state came from starting with parallel spins."]}, "run_times": {"relaxation_and_ground_state": ["The learned potential PET-MAD, first guess at the structure, which DFT may not use (7 atoms): 10 s on 4 vCPUs (AMD EPYC).", "r²SCAN single point, 5 runs (7 atoms): from 6 s (320 k-points, light settings) to 14 s (864 k-points) on 4 vCPUs (AMD EPYC), summing to 46 s.", "r²SCAN relaxation (7 atoms, 320 k-points, 7 steps): 15 s on 4 vCPUs (AMD EPYC).", "r²SCAN single point with band energies (7 atoms, 392 k-points, bands at 213 k-points): 17 s on 4 vCPUs (AMD EPYC).", "r²SCAN single point with density of states (7 atoms, 196 k-points, 1,568-point k-mesh for the density of states): 12 s on 4 vCPUs (AMD EPYC).", "r²SCAN+SOC single point with density of states (7 atoms, 196 k-points, 1,568-point k-mesh for the density of states): 18 s on 16 vCPUs (AMD EPYC).", "Together these used 11 vCPU-minutes."]}}